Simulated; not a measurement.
{"material": "amorphous Hf₂La₂O₇ on InGaP₂", "family": "amorphous insulators on silicon, germanium and other cubic channels", "design": {"channel": "InGaP2", "host": "La", "guest": "Hf", "share": 0.5, "nitrogen": 0}, "what": "one cell of amorphous Hf₂La₂O₇", "formula": "Hf18La18O63", "method": "Quenched from the melt with the learned potential PET-MAD, which also gave the vibrations, and relaxed with its cell in r²SCAN (our DFT code). The gap with vibrations is from one snapshot, so its difference from the gap at rest is noisy. A gap is at Γ. It passes over one filled level for every 20 anions, and up to as many empty ones that are spread over fewer than ten atoms. The optical permittivity is from r²SCAN in VASP.", "check_against_measurements": {"summary": "This method failed its check, against internal photoemission from one group on 12 channels and photoemission from seven groups on silicon. Between channels, a change in the insulator's conduction edge over the channel's valence edge was 0.68 eV off (root mean square), where 0.5 was allowed and predicting no change gives 0.70. A change of insulator was 0.69 eV off for electrons, against 0.64, and 0.87 for holes, against 0.92. Without silica, both were about twice as far off as predicting no change. Against internal photoemission, the conduction edges of insulators other than silica lay 0.5 eV too low on silicon, on average, and 0.5 eV too high on germanium. Barriers for holes were 0.7 eV too high on average, and Al₂O₃'s and HfO₂'s on silicon 0.9 to 2.3 eV too high. Nine of the alloy channels weren't compared, SiGe among them. The channel's gap, which the barrier for electrons subtracts, is unchecked, as are the density, the permittivity and the bonds.", "properties": {}}, "caveats": ["By our own rule, a cell is partly crystallised if its cations' strongest Bragg peak is over half a perfect crystal's. Glassy ones have 0.15 to 0.4 of it, and some lie between.", "The hybrid's gaps of these glasses can miss those of real films by about 2 eV either way. Silica's is 9.9 eV against a measured 8.9 (Afanas'ev and Stesmans, 2000)."], "quench_ps": 13.8, "partly_crystallised": false, "density_g_cm3": 7.095, "optical_permittivity_zz": 3.965, "gap_ev": {"r2scan": 4.035, "hse06": 5.081, "dielectric_dependent_pbe0": 5.845, "dielectric_dependent_pbe0_with_vibrations": 5.703}, "cations": {"Hf": {"anions_around": 5.778, "median_bond_angstrom": 2.081}, "La": {"anions_around": 6.444, "median_bond_angstrom": 2.474}}, "largest_force_left_ev_angstrom": 0.016, "structure_from_learned_potential": {"lattice_angstrom": [[11.629, 0.0, 0.0], [0.0, 11.629, 0.0], [0.0, 0.0, 11.629]], "sites_fractional": [["Hf", 0.0598, 0.0239, 0.0845], ["Hf", 0.2353, 0.0567, 0.2765], ["Hf", 0.575, 0.4581, 0.9104], ["La", 0.0021, 0.5964, 0.6926], ["La", 0.873, 0.575, 0.3795], ["O", 0.0641, 0.1494, 0.7399], ["O", 0.3019, 0.4307, 0.3118], ["Hf", 0.3799, 0.2814, 0.3569], ["O", 0.8444, 0.3624, 0.3757], ["O", 0.6655, 0.3634, 0.5307], ["O", 0.0896, 0.3911, 0.6565], ["O", 0.7068, 0.1862, 0.3316], ["O", 0.281, 0.6449, 0.3742], ["Hf", 0.0145, 0.3113, 0.7996], ["O", 0.2734, 0.9787, 0.798], ["O", 0.4087, 0.4229, 0.7747], ["O", 0.4009, 0.839, 0.0514], ["O", 0.3733, 0.1459, 0.9378], ["La", 0.2634, 0.4369, 0.9916], ["O", 0.4619, 0.4062, 0.0304], ["La", 0.7183, 0.7083, 0.9016], ["O", 0.8665, 0.4824, 0.5683], ["Hf", 0.3975, 0.6086, 0.748], ["O", 0.6478, 0.8785, 0.8227], ["La", 0.0411, 0.304, 0.3235], ["O", 0.5236, 0.3205, 0.2546], ["La", 0.9965, 0.955, 0.7981], ["La", 0.8398, 0.8484, 0.4895], ["O", 0.1225, 0.7602, 0.7852], ["O", 0.2866, 0.5935, 0.882], ["O", 0.3631, 0.9375, 0.3142], ["O", 0.1016, 0.703, 0.1821], ["O", 0.3035, 0.5928, 0.1194], ["O", 0.6024, 0.2937, 0.8413], ["O", 0.6116, 0.9682, 0.3144], ["La", 0.47, 0.9507, 0.8875], ["La", 0.2283, 0.7542, 0.0036], ["O", 0.7072, 0.2111, 0.0522], ["O", 0.5628, 0.0058, 0.0837], ["O", 0.3616, 0.1681, 0.2221], ["La", 0.5118, 0.2501, 0.6646], ["O", 0.3519, 0.3653, 0.5287], ["O", 0.8162, 0.6469, 0.7474], ["O", 0.5702, 0.5855, 0.7899], ["Hf", 0.4774, 0.8954, 0.1959], ["Hf", 0.9528, 0.7837, 0.141], ["La", 0.1343, 0.1138, 0.5543], ["O", 0.8537, 0.304, 0.7306], ["Hf", 0.1863, 0.5548, 0.2449], ["O", 0.1969, 0.9494, 0.1439], ["O", 0.8644, 0.6736, 0.0511], ["Hf", 0.3701, 0.5326, 0.4721], ["O", 0.1935, 0.3166, 0.8457], ["O", 0.7918, 0.0871, 0.837], ["O", 0.9874, 0.7126, 0.5205], ["O", 0.6426, 0.9368, 0.5451], ["O", 0.2225, 0.204, 0.391], ["La", 0.6821, 0.562, 0.6159], ["La", 0.7376, 0.0611, 0.1725], ["La", 0.1485, 0.7965, 0.4261], ["O", 0.1084, 0.4402, 0.1318], ["O", 0.7455, 0.4368, 0.9322], ["O", 0.0572, 0.5045, 0.3529], ["O", 0.9294, 0.2813, 0.9522], ["O", 0.2722, 0.5535, 0.6313], ["Hf", 0.2428, 0.8438, 0.6995], ["La", 0.5059, 0.8029, 0.4663], ["Hf", 0.7659, 0.2495, 0.8934], ["O", 0.5944, 0.599, 0.0162], ["O", 0.7079, 0.5014, 0.2565], ["O", 0.0158, 0.4799, 0.8677], ["O", 0.3104, 0.821, 0.5436], ["O", 0.852, 0.9195, 0.6728], ["O", 0.1046, 0.0889, 0.9393], ["O", 0.1074, 0.9289, 0.6244], ["O", 0.9747, 0.2165, 0.4938], ["O", 0.4743, 0.6321, 0.5792], ["O", 0.5196, 0.491, 0.3996], ["Hf", 0.8363, 0.3049, 0.553], ["Hf", 0.2368, 0.1428, 0.8393], ["Hf", 0.7022, 0.0042, 0.7122], ["La", 0.919, 0.4716, 0.0315], ["O", 0.7143, 0.7008, 0.4822], ["O", 0.3876, 0.7787, 0.7818], ["O", 0.8985, 0.7719, 0.3025], ["O", 0.5405, 0.0705, 0.734], ["O", 0.2967, 0.204, 0.6803], ["O", 0.0377, 0.8605, 0.9985], ["Hf", 0.661, 0.3694, 0.351], ["Hf", 0.6261, 0.0865, 0.4451], ["O", 0.7252, 0.147, 0.5816], ["Hf", 0.2586, 0.3796, 0.6816], ["O", 0.0903, 0.1467, 0.2006], ["La", 0.4993, 0.2126, 0.0789], ["La", 0.5105, 0.5591, 0.1902], ["O", 0.5212, 0.7491, 0.2686], ["O", 0.127, 0.9856, 0.3908], ["O", 0.4847, 0.1764, 0.4634], ["O", 0.9058, 0.9603, 0.1451]]}, "structure_after_r2scan": {"lattice_angstrom": [[11.277, -0.146, -0.102], [-0.146, 11.858, 0.102], [-0.102, 0.102, 11.767]], "sites_fractional": [["Hf", 0.0413, 0.0287, 0.088], ["Hf", 0.2098, 0.0605, 0.2888], ["Hf", 0.5703, 0.4568, 0.9012], ["La", 0.0181, 0.5889, 0.6918], ["La", 0.879, 0.5874, 0.3799], ["O", 0.0625, 0.1523, 0.7547], ["O", 0.2988, 0.4267, 0.3173], ["Hf", 0.3748, 0.2771, 0.3594], ["O", 0.8458, 0.3676, 0.3826], ["O", 0.6636, 0.3662, 0.531], ["O", 0.0922, 0.3901, 0.6629], ["O", 0.7063, 0.1863, 0.3331], ["O", 0.295, 0.6416, 0.3613], ["Hf", 0.019, 0.313, 0.808], ["O", 0.2636, 0.9847, 0.7813], ["O", 0.4233, 0.4301, 0.7652], ["O", 0.3736, 0.8466, 0.0503], ["O", 0.3854, 0.1375, 0.934], ["La", 0.2534, 0.4341, 0.9901], ["O", 0.4618, 0.4018, 0.024], ["La", 0.7274, 0.7123, 0.8954], ["O", 0.8727, 0.4867, 0.5678], ["Hf", 0.4001, 0.6184, 0.7378], ["O", 0.6437, 0.8823, 0.8325], ["La", 0.0373, 0.312, 0.3275], ["O", 0.5191, 0.3236, 0.2594], ["La", 0.9928, 0.9627, 0.8123], ["La", 0.8881, 0.8534, 0.517], ["O", 0.1205, 0.7527, 0.783], ["O", 0.2898, 0.5825, 0.8689], ["O", 0.3336, 0.932, 0.3032], ["O", 0.1096, 0.6914, 0.1669], ["O", 0.3098, 0.5831, 0.1108], ["O", 0.6008, 0.2941, 0.8373], ["O", 0.5925, 0.9714, 0.3201], ["La", 0.4631, 0.9501, 0.8871], ["La", 0.2217, 0.7375, 0.9782], ["O", 0.7019, 0.1996, 0.0501], ["O", 0.5486, 0.0052, 0.089], ["O", 0.3476, 0.1661, 0.2276], ["La", 0.518, 0.2445, 0.6609], ["O", 0.3615, 0.3661, 0.5268], ["O", 0.8279, 0.6382, 0.7514], ["O", 0.5748, 0.5957, 0.7875], ["Hf", 0.4573, 0.8963, 0.1935], ["Hf", 0.9653, 0.7877, 0.1393], ["La", 0.131, 0.1185, 0.5666], ["O", 0.8544, 0.3117, 0.735], ["Hf", 0.1922, 0.5511, 0.2382], ["O", 0.1314, 0.9327, 0.1898], ["O", 0.8694, 0.6755, 0.0562], ["Hf", 0.3772, 0.5317, 0.4663], ["O", 0.2068, 0.313, 0.844], ["O", 0.7941, 0.092, 0.8302], ["O", 0.0129, 0.709, 0.5228], ["O", 0.6564, 0.9412, 0.5426], ["O", 0.2107, 0.204, 0.3959], ["La", 0.6892, 0.5626, 0.6181], ["La", 0.7275, 0.0553, 0.1789], ["La", 0.1661, 0.7977, 0.388], ["O", 0.1059, 0.4318, 0.137], ["O", 0.7447, 0.4283, 0.9343], ["O", 0.0579, 0.5108, 0.3467], ["O", 0.9323, 0.2789, 0.9565], ["O", 0.2758, 0.55, 0.622], ["Hf", 0.228, 0.8477, 0.6872], ["La", 0.5422, 0.7956, 0.4531], ["Hf", 0.7638, 0.2467, 0.8959], ["O", 0.6006, 0.5951, 0.0068], ["O", 0.7171, 0.5005, 0.2499], ["O", 0.036, 0.4757, 0.8808], ["O", 0.2986, 0.82, 0.5396], ["O", 0.8422, 0.9011, 0.6966], ["O", 0.1247, 0.088, 0.9561], ["O", 0.0774, 0.9336, 0.635], ["O", 0.973, 0.2212, 0.5014], ["O", 0.4824, 0.6362, 0.5731], ["O", 0.533, 0.5043, 0.3947], ["Hf", 0.8378, 0.3106, 0.5595], ["Hf", 0.242, 0.1422, 0.8393], ["Hf", 0.6987, 0.0016, 0.7135], ["La", 0.9155, 0.4746, 0.0341], ["O", 0.7317, 0.7085, 0.4867], ["O", 0.3735, 0.7805, 0.7801], ["O", 0.9301, 0.7803, 0.306], ["O", 0.5345, 0.0625, 0.7292], ["O", 0.2999, 0.2084, 0.6787], ["O", 0.0421, 0.8649, 0.9932], ["Hf", 0.6627, 0.3762, 0.3519], ["Hf", 0.6255, 0.0885, 0.4465], ["O", 0.7202, 0.1537, 0.5867], ["Hf", 0.2688, 0.3811, 0.6801], ["O", 0.0684, 0.1465, 0.2058], ["La", 0.4926, 0.2131, 0.0843], ["La", 0.5187, 0.5631, 0.1796], ["O", 0.5232, 0.7549, 0.2534], ["O", 0.1197, 0.9886, 0.4153], ["O", 0.4797, 0.172, 0.4627], ["O", 0.8826, 0.9524, 0.1197]]}, "run_times": ["r²SCAN and HSE06 on the channel's crystal in our DFT code (8 atoms): 85 s on 16 vCPUs (Intel Xeon).", "melt, quench and vibrations of the glass with PET-MAD, 6 runs (99 atoms): 818 to 2,254 s each on 4 vCPUs (AMD EPYC, Intel Xeon).", "r²SCAN relaxation of the glass in our DFT code, 6 runs (99 atoms): 129 to 934 s each on 16 vCPUs (AMD EPYC, Intel Xeon).", "levels of the glass in our DFT code, once with HSE06 and twice with dielectric-dependent PBE0, 6 runs (99 atoms): 466 to 1,230 s each on 16 vCPUs (AMD EPYC, Intel Xeon).", "melt and quench of the insulator on the channel with PET-MAD, 10 runs (221 atoms): 504 to 1,746 s each on 16 vCPUs (AMD EPYC, Intel Xeon).", "r²SCAN relaxation of the stack in our DFT code, 10 runs (221 atoms): 222 to 866 s each on 16 vCPUs (AMD EPYC, Intel Xeon)."]}